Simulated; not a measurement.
{"formula": "Au4Zn5", "space_group": "I4/mmm", "property": "relaxed structure and formation energy", "method": {"name": "r²SCAN", "program": "dft", "known_error": "On alloys and other crystals with few anions or none in our tests, it missed measured formation enthalpies by 0.05 eV per atom and volumes by 1.5% on average. Its competing phases and elements may have used any of our builds. Put on one zero, their energies agreed within 0.13 meV per atom in nine of ten, but about one magnetic run in fifty ended in another state."}, "notes": ["A learned potential took the relaxation's first steps, and DFT finished it. No distortion of lower symmetry was looked for, except any that an order of spins or orbitals brings, so the crystal may be unstable against one.", "The values with spin–orbit coupling rest on a further run, with no atom moved. All the others leave it out.", "The hull is built from a list of measured and predicted phases of these elements, in the same method. Most of those were relaxed by a learned potential and then loosely by DFT, which in a few left the potential's cell as it was.", "In our tests the cohesive energies of 22 transition metals missed by 0.4 eV per atom on average, and a compound carries its elements' errors in proportion.", "The states at the Fermi level are averaged over about 0.1 eV.", "A label such as Zn1 counts that element's sites, in the structure's order.", "The formation energy is relative to fcc Au and hcp Zn."], "values": {"formation_energy_eV_per_atom": -0.169, "energy_above_hull_meV_per_atom": 51, "cohesive_energy_eV_per_atom": 2.51, "band_gap_eV": 0.0, "states_at_fermi_level_per_eV_per_atom": 0.23, "unenhanced_sommerfeld_coefficient_mJ_per_K2_per_mol_of_atoms": 0.55, "density_g_per_cm3": 13.24, "volume_Å3_per_atom": 15.53, "magnetic_order": "none", "formation_energy_with_spin_orbit_eV_per_atom": -0.176, "band_gap_with_spin_orbit_eV": 0.0, "states_at_fermi_level_with_spin_orbit_per_eV_per_atom": 0.24, "dimensions_of_bonding": 3, "is_polar": false, "nearest_neighbours_Å": {"Au–Zn": 2.64}, "neighbours": {"Au": "7 Zn (1 at 2.64, 4 at 2.73 and 2 at 2.80 Å) and 5 Au (4 at 2.96 and 1 at 3.09 Å) [cuboctahedron]", "Zn1": "4 Au at 2.64 Å and 8 Zn at 2.80 Å [cuboctahedron]", "Zn2": "6 Au (4 at 2.73 and 2 at 2.80 Å) and 6 Zn (2 at 2.78, 2 at 2.80 and 2 at 2.81 Å) [cuboctahedron]"}, "lowest_mixture_of_other_formulas": [{"formula": "AuZn", "space_group": "P2_13", "share_of_atoms": 0.778, "formation_energy_eV_per_atom": -0.232, "structure_is_by_analogy": true}, {"formula": "AuZn3", "space_group": "Pm-3n", "share_of_atoms": 0.222, "formation_energy_eV_per_atom": -0.18, "structure_is_from": "the Materials Project"}], "energy_above_that_mixture_meV_per_atom": 51}, "structure": {"cell": {"a": 8.374, "c": 3.986}, "sites": [["Au", "8i", 0.3153, 0, 0], ["Zn", "2a", 0, 0, 0], ["Zn", "8h", 0.3338, 0.3338, 0]], "relaxed_in": "r²SCAN", "before_relaxation": {"source": "a calculated one from the Alexandria database", "space_group": "I4/mmm", "cell": {"a": 8.517, "c": 4.003}, "sites": [["Au", "8i", 0.3158, 0, 0], ["Zn", "2a", 0, 0, 0], ["Zn", "8h", 0.3335, 0.3335, 0]]}}, "notes_on_the_results": {"notes": ["Another structure of this formula, one from Alexandria in space group C2/m, lies 25 meV per atom below the crystal. That structure has a formation energy of −0.194 eV per atom and 15.5 Å³ per atom, and is listed with 9 atoms in its primitive cell. On its own mesh of k-points, that structure's gap is zero in r²SCAN.", "The AuZn in the mixture lies 10 meV per atom below a measured form, which is in space group Pm-3m (COD 1510322).", "No lower state came from starting with parallel spins."]}, "run_times": {"relaxation_and_ground_state": ["The learned potential PET-MAD, first guess at the structure, which DFT may not use (9 atoms): 13 s on 4 vCPUs (AMD EPYC).", "r²SCAN single point, 5 runs (9 atoms): from 12 s (81 k-points, spin-polarised) to 22 s (320 k-points, spin-polarised, light settings) on 4 vCPUs (Intel Xeon), summing to 82 s.", "r²SCAN relaxation (9 atoms, 320 k-points, 4 steps): 20 s on 4 vCPUs (Intel Xeon).", "r²SCAN single point with band energies (9 atoms, 320 k-points, bands at 150 k-points): 25 s on 4 vCPUs (Intel Xeon).", "r²SCAN single point with density of states (9 atoms, 192 k-points, 1,536-point k-mesh for the density of states): 23 s on 4 vCPUs (Intel Xeon).", "r²SCAN+SOC single point with density of states (9 atoms, 192 k-points, 1,536-point k-mesh for the density of states): 23 s on 16 vCPUs (Intel Xeon).", "Together these used 17 vCPU-minutes."]}}